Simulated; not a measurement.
{"material": "A free film of monoclinic (P2₁/c) Hf0.5Zr0.5O2 with (-111) faces, 6 layers of cations thick, at its crystal's own lattice, bare, doped with 1 × (1 Ta for Hf and 1 N for O) in the cell", "series": ["A free film of monoclinic (P2₁/c) Hf0.5Zr0.5O2 with (-111) faces, 6 layers of cations thick, at its crystal's own lattice, bare, doped with 1 × (a dopant's neutral group) in the cell. What changes is the dopant.", "A free film of a compound in the phase monoclinic (P2₁/c) with (-111) faces, 6 layers of cations thick, at its crystal's own lattice, bare, doped with 1 × (1 Ta for the host's cation and 1 N for O) in the cell. What changes is the compound.", "A free film of Hf0.5Zr0.5O2, 6 layers of cations thick, with 4 in each, at its crystal's own lattice, doped with 1 × (1 Ta for Hf and 1 N for O) in the cell. What changes is the phase and its face."], "method": "Plane-wave PAW DFT in VASP 6.6.1, with static nuclei and a 600 eV cutoff, on a neutral periodic film of Zr12Hf11TaO47N with 14 Å of vacuum and a dipole correction. It was cut from the crystal's r²SCAN+rVV10 structure (indexed on a cell of 5.107, 5.209 and 5.268 Å at 90.0°, 99.2° and 90.0°), with a face of 6.726 × 7.295 Å at 63.6°. Hf and Zr fill alternate planes, which cross the film. Energies are on a 1×2 k-mesh that is shifted off Γ. Levels are on a 2×2 one with Γ, which can miss a band's edge, and so are HSE06's energies, as differences from r²SCAN+rVV10's. One-shot HSE06 is HSE06's energy and levels on r²SCAN+rVV10's orbitals, without self-consistency. There is no vibrational energy, substrate or electrode. The cell has 24 cation sites, 4 in each layer, so the dopants aren't dilute. At each depth the learned potential PET-MAD, with an electrostatic term of ours, searched their sites and surroundings, from the undoped film's r²SCAN+rVV10 structure. The dopants stay in the named layers of cations, or for an anion beside them, and anything that only balances their charge may lie about a layer further. The middle is only 2 layers under a face's, so it isn't the bulk. It is both central layers, which dopants may share, so the sign of the vacuum's step there can depend on which the search took. A dopant may also take a Zr's place, and that Zr then takes a nearby Hf's in its layer. r²SCAN+rVV10 relaxed the lowest few, with every atom free and steps from PET-MAD, and the other functionals' values are single points on the lowest that keeps the phase, or failing that the lowest. For the solution energy the undoped film takes up 1 cation of monoclinic TaON and gives off 1 cation of monoclinic HfO2. By our own mark, a doped film keeps its phase if the bonds of the half of its cations that lie furthest from the dopants are, as vectors, within 0.16 Å of the undoped film's on average.", "known_errors": ["r²SCAN+rVV10's segregation energies, against 4 estimated from annealed surfaces (Y in ZrO2 and Al2O3, Ca in MgO and Mg in Al2O3): 143% off on average (our mark is 50%), and 3 are too large in size; 4 of 4 have the right sign. This missed our marks. Their trends across dopants, and the solution energies, are unchecked.", "The crystals' ionisation energies in HSE06, one-shot or self-consistent, against 9 from photoemission on oxides and GaN: 7% off on average (our mark is 10%), and 3 are too large in size; the changes between them are 71% off (mark 50%), and 24 of 27 go the right way. This missed our marks.", "A search with twice the effort, from another seed, found a lower form, by over 0.05 eV a cell, in 3 of 35 of the dopants' depths that keep their phase. The largest gain was 1.05 eV a cell, or 70% of their mean solution energy.", "In PBEsol, Quantum ESPRESSO's energies for each area differ from VASP's by 1.1% on average, in 82 of our bare films.", "On average over the 306 of our bare Hf0.5Zr0.5O2 films that had both, one-shot HSE06 differs from self-consistent HSE06 by 0.2% in the energy for each area, +0.05 eV (+0.6%) in the ionisation energy and +0.13 eV (+2.4%) in the gap.", "A dopant's own empty level may be further off. One-shot gaps are wider than self-consistent ones by 10% in TiO2, 32% in CeO2, and within 5% of them in our other compounds that had both.", "A doped film often has several nearly tied forms, and which is lowest can change the vacuum's step by 1 eV, or as much as its whole size."], "thickness_at_the_crystal's_density_nm": 1.89, "segregation_energy_eV_per_Ta": {"about": "The film's energy with the dopants there, over that with them in its middle.", "in the top layer": {"r²SCAN+rVV10": -0.433, "r²SCAN": -0.441, "PBEsol": -0.419, "LDA": -0.431, "one-shot HSE06": -0.447, "methods_agree_on_the_sign": "yes"}, "in the second layer": {"r²SCAN+rVV10": -0.188, "r²SCAN": -0.184, "PBEsol": -0.184, "LDA": -0.206, "one-shot HSE06": -0.199, "methods_agree_on_the_sign": "yes"}}, "about_the_edges": "Against the vacuum beside each face. The film's own edges are its last filled and first empty levels, wherever in the film they lie.", "the_undoped_film's_own_edges_eV": {"r²SCAN+rVV10": {"top": {"ionisation_energy": 6.82, "electron_affinity": 2.87}, "bottom": {"ionisation_energy": 6.84, "electron_affinity": 2.89}, "gap": 3.95}, "one-shot HSE06": {"top": {"ionisation_energy": 7.57, "electron_affinity": 2.43}, "bottom": {"ionisation_energy": 7.59, "electron_affinity": 2.44}, "gap": 5.15}}, "about_the_sites": "Coordinations are Hoppe's effective ones, with their weighted bond lengths, and charges are Bader's.", "with_the_dopants": {"in the top layer": {"search": "PET-MAD relaxed 572 starts, of which 0 left the phase, and r²SCAN+rVV10 relaxed 3. The others ended +0.19 and +0.29 eV from this one.", "r²SCAN+rVV10_change_in_the_bonds_far_from_them_A": 0.0, "that_change_in_each_layer_from_the_top_A": [0.09, 0.05, 0.02, 0.01, 0.0, 0.0], "solution_energy_eV_per_Ta": {"r²SCAN+rVV10": 0.065, "r²SCAN": 0.028, "PBEsol": 0.065, "LDA": 0.098, "one-shot HSE06": 0.052, "methods_agree_on_the_sign": "too close to tell"}, "change_from_the_undoped_film_in_the_top's_vacuum_over_the_bottom's_eV": {"r²SCAN+rVV10": -0.26, "r²SCAN": -0.26, "PBEsol": -0.23, "LDA": -0.23}, "the_film's_own_edges_eV": {"r²SCAN+rVV10": {"top": {"ionisation_energy": 6.56, "electron_affinity": 2.74}, "bottom": {"ionisation_energy": 6.84, "electron_affinity": 3.02}, "gap": 3.82}, "one-shot HSE06": {"top": {"ionisation_energy": 7.32, "electron_affinity": 2.3}, "bottom": {"ionisation_energy": 7.59, "electron_affinity": 2.57}, "gap": 5.02}}, "r²SCAN+rVV10_sites": [{"what": "Ta", "depth_under_the_top_layer_A": 0.31, "coordination": 5.6, "bond_A": 2.015, "bader_charge_e": 2.81}, {"what": "N", "depth_under_the_top_layer_A": 2.19, "distances_to_those_before_A": [1.91], "as": "1 N on 4 cations at 2.14 Å, -1.60 e"}]}, "in the second layer": {"search": "PET-MAD relaxed 635 starts, of which 0 left the phase, and r²SCAN+rVV10 relaxed 3. The others ended +0.06 and +0.09 eV from this one.", "r²SCAN+rVV10_change_in_the_bonds_far_from_them_A": 0.01, "that_change_in_each_layer_from_the_top_A": [0.08, 0.1, 0.04, 0.02, 0.01, 0.0], "solution_energy_eV_per_Ta": {"r²SCAN+rVV10": 0.311, "r²SCAN": 0.285, "PBEsol": 0.3, "LDA": 0.324, "one-shot HSE06": 0.3, "methods_agree_on_the_sign": "yes"}, "change_from_the_undoped_film_in_the_top's_vacuum_over_the_bottom's_eV": {"r²SCAN+rVV10": 0.1, "r²SCAN": 0.1, "PBEsol": 0.09, "LDA": 0.1}, "the_film's_own_edges_eV": {"r²SCAN+rVV10": {"top": {"ionisation_energy": 6.91, "electron_affinity": 3.01}, "bottom": {"ionisation_energy": 6.83, "electron_affinity": 2.93}, "gap": 3.9}, "one-shot HSE06": {"top": {"ionisation_energy": 7.6, "electron_affinity": 2.56}, "bottom": {"ionisation_energy": 7.51, "electron_affinity": 2.47}, "gap": 5.04}}, "r²SCAN+rVV10_sites": [{"what": "Ta", "depth_under_the_top_layer_A": 3.03, "coordination": 6.8, "bond_A": 2.066, "bader_charge_e": 2.92}, {"what": "N", "depth_under_the_top_layer_A": 2.33, "distances_to_those_before_A": [2.04], "as": "1 N on 4 cations at 2.13 Å, -1.63 e"}]}, "in the middle": {"search": "PET-MAD relaxed 669 starts, of which 0 left the phase, and r²SCAN+rVV10 relaxed 3. Of PET-MAD's starts, 1 came from the forms that like dopants or hosts take. The others ended +0.06 and +0.06 eV from this one.", "r²SCAN+rVV10_change_in_the_bonds_far_from_them_A": 0.01, "that_change_in_each_layer_from_the_top_A": [0.01, 0.03, 0.08, 0.05, 0.02, 0.01], "solution_energy_eV_per_Ta": {"r²SCAN+rVV10": 0.498, "r²SCAN": 0.469, "PBEsol": 0.484, "LDA": 0.53, "one-shot HSE06": 0.498, "methods_agree_on_the_sign": "yes"}, "change_from_the_undoped_film_in_the_top's_vacuum_over_the_bottom's_eV": {"r²SCAN+rVV10": 0.17, "r²SCAN": 0.17, "PBEsol": 0.14, "LDA": 0.14}, "the_film's_own_edges_eV": {"r²SCAN+rVV10": {"top": {"ionisation_energy": 6.87, "electron_affinity": 3.12}, "bottom": {"ionisation_energy": 6.71, "electron_affinity": 2.96}, "gap": 3.76}, "one-shot HSE06": {"top": {"ionisation_energy": 7.57, "electron_affinity": 2.66}, "bottom": {"ionisation_energy": 7.41, "electron_affinity": 2.51}, "gap": 4.91}}, "r²SCAN+rVV10_sites": [{"what": "Ta", "depth_under_the_top_layer_A": 6.61, "coordination": 6.2, "bond_A": 2.053, "bader_charge_e": 2.88}, {"what": "N", "depth_under_the_top_layer_A": 5.49, "distances_to_those_before_A": [1.99], "as": "1 N on 4 cations at 2.16 Å, -1.63 e"}]}}, "r²SCAN+rVV10_structure_with_the_dopants_in_the_top_layer": {"cell_A": [[6.726, 0.0, 0.0], [3.239, 6.537, 0.0], [0.0, 0.0, 32.3]], "fractional_positions": {"O": "0.4735 0.8410 0.7826; 0.8562 0.9880 0.7687; 0.3716 0.4960 0.7622; 0.0973 0.1631 0.7518; 0.8318 0.5194 0.7482; 0.4880 0.1684 0.7242; 0.0428 0.6947 0.7172; 0.4067 0.8128 0.7055; 0.7804 0.2400 0.6864; 0.6982 0.8767 0.6677; 0.3914 0.5221 0.6509; 0.1115 0.9023 0.6412; 0.7901 0.5489 0.6251; 0.3529 0.0715 0.6189; 0.7110 0.1880 0.6081; 0.0880 0.6018 0.5866; 0.4488 0.7243 0.5754; 0.0056 0.2484 0.5690; 0.6916 0.8938 0.5543; 0.4151 0.2693 0.5415; 0.0932 0.9194 0.5278; 0.6562 0.4409 0.5220; 0.0108 0.5623 0.5098; 0.3958 0.9638 0.4889; 0.7537 0.0907 0.4778; 0.3098 0.6161 0.4712; 0.9966 0.2611 0.4573; 0.7197 0.6353 0.4434; 0.3982 0.2860 0.4304; 0.9605 0.8081 0.4241; 0.3148 0.9316 0.4120; 0.6981 0.3327 0.3914; 0.0611 0.4562 0.3804; 0.6137 0.9848 0.3734; 0.3040 0.6268 0.3601; 0.0246 0.0045 0.3459; 0.7070 0.6538 0.3327; 0.2648 0.1777 0.3260; 0.6205 0.2894 0.3140; 0.0136 0.6952 0.2944; 0.3655 0.8303 0.2837; 0.9174 0.3564 0.2776; 0.5995 0.9973 0.2546; 0.3314 0.3580 0.2441; 0.0233 0.0307 0.2344; 0.5639 0.5401 0.2312; 0.9389 0.6699 0.2174", "Hf": "0.2169 0.8354 0.7538; 0.5066 0.2093 0.6571; 0.4659 0.7628 0.6430; 0.8093 0.5844 0.5591; 0.7683 0.1338 0.5459; 0.1142 0.9510 0.4612; 0.0726 0.5012 0.4482; 0.4181 0.3183 0.3644; 0.3816 0.8639 0.3497; 0.7298 0.6837 0.2623; 0.6826 0.2424 0.2535", "Zr": "0.7287 0.2829 0.7465; 0.6789 0.8409 0.7386; 0.0281 0.6631 0.6491; 0.9918 0.2114 0.6351; 0.3347 0.0315 0.5506; 0.2921 0.5819 0.5379; 0.6389 0.3984 0.4536; 0.5974 0.9478 0.4399; 0.9441 0.7672 0.3557; 0.9006 0.3192 0.3429; 0.2422 0.1343 0.2616; 0.1936 0.6846 0.2441", "Ta": "0.1647 0.3888 0.7335", "N": "0.1475 0.3516 0.6753"}}, "run_times": ["a crystal's r²SCAN+rVV10 relaxation in VASP, with steps from PET-MAD, 2 runs (12 atoms): 255 to 473 s each on 16 vCPUs (AMD EPYC).", "a search of the faces with the learned potential PET-MAD, 2 runs (72 atoms): 281 to 416 s each on 16 vCPUs (AMD EPYC, Intel Xeon).", "a film's r²SCAN+rVV10 relaxation in VASP, with steps from PET-MAD, 10 runs (72 atoms): 932 to 2,163 s each on 16 vCPUs (AMD EPYC, Intel Xeon).", "a search of the dopants' sites with the learned potential PET-MAD, 12 runs (72 atoms): 154 to 394 s each on 32 vCPUs (AMD EPYC, Intel Xeon).", "a film's single points in VASP, in r²SCAN+rVV10, r²SCAN, PBEsol and the LDA, with Bader's charges by critic2, 4 runs (72 atoms): 1,475 to 2,390 s each on 16 vCPUs (AMD EPYC, Intel Xeon).", "a film's one-shot HSE06 single point in VASP, after one in r²SCAN+rVV10, 4 runs (72 atoms): 952 to 1,643 s each on 32 vCPUs (AMD EPYC, Intel Xeon).", "a crystal's single points in VASP, in r²SCAN+rVV10, r²SCAN, PBEsol and the LDA, with Bader's charges by critic2, 2 runs (12 atoms): 233 to 302 s each on 8 vCPUs (AMD EPYC).", "a crystal's one-shot HSE06 single point in VASP, after one in r²SCAN+rVV10, 3 runs (12 atoms): 135 to 269 s each on 8 vCPUs (AMD EPYC).", "a crystal's r²SCAN+rVV10 relaxation in VASP, with steps from PET-MAD (12 atoms): 499 s on 8 vCPUs (AMD EPYC).", "a crystal's single points in VASP, in r²SCAN+rVV10, r²SCAN, PBEsol and the LDA, with Bader's charges by critic2 (12 atoms): 176 s on 16 vCPUs (AMD EPYC).", "a search of the dopants' sites with the learned potential PET-MAD (72 atoms): 33 s on 8 vCPUs (AMD EPYC)."]}